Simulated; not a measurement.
{"formula": "LiSrAlF6", "space_group": "P2_1/c", "property": "electric field gradients and quadrupole couplings", "method": {"name": "r²SCAN", "program": "dft", "known_error": "In our tests on 74 crystals, 83 quadrupole couplings of various elements lay typically 10% from the measured ones, and within 25% four times in five, though small ones can be far off."}, "notes": ["The gradients are for atoms at rest. Vzz is the tensor's principal value of largest size. A coupling is the size of eQVzz/h, for the isotope's tabulated quadrupole moment Q (Stone, IAEA, INDC(NDS)-0833, 2021). A site's number counts its element's sites in the structure's order.", "The remaining notes are on the crystal's structure and ground state.", "The gap of a halide in r²SCAN is typically 25 to 35% too narrow, by our tests."], "caution": "Some of these results are doubtful; see the notes after them.", "structure": {"cell": {"a": 5.032, "b": 10.172, "c": 8.38, "beta": 90.72}, "sites": [["Li", "4e", 0.2418, 0.0743, 0.1646], ["Sr", "4e", 0.1752, 0.6802, 0.0254], ["Al", "4e", 0.2668, 0.0986, 0.761], ["F", "4e", 0.0338, 0.5155, 0.8177], ["F", "4e", 0.0967, 0.2426, 0.2292], ["F", "4e", 0.1332, 0.1061, 0.9564], ["F", "4e", 0.3626, 0.1115, 0.5545], ["F", "4e", 0.3979, 0.5664, 0.2824], ["F", "4e", 0.4251, 0.6645, 0.6765]], "relaxed_in": "r²SCAN", "starting_structure": "a calculated one from the Materials Project"}, "values": {"sites": {"Li": {"Vzz_1e21_V_per_m2": 0.098, "asymmetry": 0.97, "isotope": "7Li", "quadrupole_coupling_size_MHz": 0.094, "highest_NQR_line_MHz": 0.054}, "Sr": {"Vzz_1e21_V_per_m2": -5.91, "asymmetry": 0.97, "isotope": "87Sr", "quadrupole_coupling_size_MHz": 43.6, "highest_NQR_line_MHz": 6.68}, "Al": {"Vzz_1e21_V_per_m2": -0.59, "asymmetry": 0.91, "Vzz_axis": "towards a neighbouring F", "isotope": "27Al", "quadrupole_coupling_size_MHz": 2.09, "highest_NQR_line_MHz": 0.561}, "F1": {"Vzz_1e21_V_per_m2": 4.64, "asymmetry": 0.3}, "F2": {"Vzz_1e21_V_per_m2": 5.16, "asymmetry": 0.34}, "F3": {"Vzz_1e21_V_per_m2": 6.21, "asymmetry": 0.47}, "F4": {"Vzz_1e21_V_per_m2": 5.38, "asymmetry": 0.42}, "F5": {"Vzz_1e21_V_per_m2": 5.27, "asymmetry": 0.32}, "F6": {"Vzz_1e21_V_per_m2": 6.17, "asymmetry": 0.05}}}, "ground_state": {"method": "r²SCAN", "program": "dft", "energy_above_hull_meV_per_atom": 10, "magnetic_order": "none"}, "notes_on_the_results": {"notes": ["By Löwdin's projections, Al's p orbital along the axis of Vzz holds 0.38 electrons, and the two across it 0.38 each on average. These counts move charge from anions to cations, so they compare only between sites with like neighbours, and to about 0.03 electron. In our tests an imbalance of under 0.2 electron followed the gradient poorly.", "Where the asymmetry is near 1, Vzz's sign and axis say little.", "The remaining notes are on the crystal's structure and ground state.", "The crystal lies 10 meV per atom above another structure of this formula, one from the Materials Project in space group P-31c."]}, "run_times": {"this_property": ["r²SCAN single point with electric field gradients (36 atoms, 96 k-points): 14 s on 16 vCPUs (AMD EPYC).", "r²SCAN single point (36 atoms, 96 k-points): 20 s on 16 vCPUs (AMD EPYC).", "Together these used 9.1 vCPU-minutes."]}}